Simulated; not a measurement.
{"formula": "Ti2NbGa3", "space_group": "Cmmm", "property": "relaxed structure and formation energy", "method": {"name": "r²SCAN", "program": "dft", "known_error": "On alloys and other crystals with few anions or none in our tests, it missed measured formation enthalpies by 0.05 eV per atom and volumes by 1.5% on average. Its competing phases and elements may have used any of our builds. Put on one zero, their energies agreed within 0.13 meV per atom in nine of ten, but about one magnetic run in fifty ended in another state."}, "notes": ["A learned potential took the relaxation's first steps, and DFT finished it. No distortion of lower symmetry was looked for, except any that an order of spins or orbitals brings, so the crystal may be unstable against one.", "The hull is built from a list of measured and predicted phases of these elements, in the same method. Most of those were relaxed by a learned potential and then loosely by DFT, which in a few left the potential's cell as it was.", "In our tests the cohesive energies of 22 transition metals missed by 0.4 eV per atom on average, and a compound carries its elements' errors in proportion.", "The states at the Fermi level are averaged over about 0.1 eV.", "A label such as Ga1 counts that element's sites, in the structure's order.", "The formation energy is relative to ω-Ti (lower in r²SCAN than its usual form), bcc Nb and α-Ga.", "Our list of phases has no other structure of this formula, so none was compared."], "values": {"formation_energy_eV_per_atom": -0.474, "energy_above_hull_meV_per_atom": 26, "cohesive_energy_eV_per_atom": 4.53, "band_gap_eV": 0.0, "states_at_fermi_level_per_eV_per_atom": 0.5, "unenhanced_sommerfeld_coefficient_mJ_per_K2_per_mol_of_atoms": 1.19, "density_g_per_cm3": 7.02, "volume_Å3_per_atom": 15.69, "magnetic_order": "none", "dimensions_of_bonding": 3, "is_polar": false, "nearest_neighbours_Å": {"Ga–Ga": 2.76, "Ti–Ga": 2.79, "Nb–Ga": 2.81, "Ti–Nb": 2.81}, "neighbours": {"Ti": "8 Ga (2 at 2.79 and 6 at 2.81 Å), 2 Ti at 2.80 Å and 2 Nb at 2.81 Å [cuboctahedron]", "Nb": "4 Ti at 2.81 Å and 8 Ga (4 at 2.81 and 4 at 2.83 Å) [cuboctahedron]", "Ga1": "4 Nb at 2.81 Å, 4 Ti at 2.81 Å and 4 Ga at 2.83 Å [cuboctahedron]", "Ga2": "4 Ga (2 at 2.76 and 2 at 2.83 Å), 6 Ti (2 at 2.79 and 4 at 2.81 Å) and 2 Nb at 2.83 Å [cuboctahedron]"}, "shortest_distances_of_other_pairs_Å": {"Nb–Nb": 3.96}, "lowest_mixture_of_other_formulas": [{"formula": "TiGa", "space_group": "P4/mmm", "share_of_atoms": 0.444, "formation_energy_eV_per_atom": -0.527, "structure_is_from": "the Materials Project"}, {"formula": "Nb3Ga2", "space_group": "P4/mbm", "share_of_atoms": 0.278, "formation_energy_eV_per_atom": -0.449, "structure_is_from": "the Materials Project"}, {"formula": "Ti2Ga3", "space_group": "P4/m", "share_of_atoms": 0.278, "formation_energy_eV_per_atom": -0.507, "structure_is_from": "the Materials Project"}], "energy_above_that_mixture_meV_per_atom": 26}, "structure": {"cell": {"a": 3.965, "b": 11.907, "c": 3.989}, "sites": [["Ti", "4i", 0, 0.3332, 0], ["Nb", "2a", 0, 0, 0], ["Ga", "2c", 0.5, 0, 0.5], ["Ga", "4j", 0, 0.1691, 0.5]], "relaxed_in": "r²SCAN", "before_relaxation": {"source": "a calculated one from the Alexandria database", "space_group": "Cmmm", "cell": {"a": 3.983, "b": 11.977, "c": 4.022}, "sites": [["Ti", "4i", 0, 0.3333, 0], ["Nb", "2a", 0, 0, 0], ["Ga", "2c", 0.5, 0, 0.5], ["Ga", "4j", 0, 0.1691, 0.5]]}}, "notes_on_the_results": {"notes": ["The relaxed crystal is itself among the listed phases, one from Alexandria.", "No lower state came from starting with parallel or opposed spins."]}, "run_times": {"relaxation_and_ground_state": ["The learned potential PET-MAD, first guess at the structure, which DFT may not use (6 atoms): 13 s on 4 vCPUs (AMD EPYC).", "r²SCAN single point, 13 runs: from 7 s (6 atoms, 324 k-points, light settings) to 30 s (12 atoms, 189 k-points, spin-polarised, light settings) on 4 vCPUs (AMD EPYC), summing to 2.9 min.", "r²SCAN single point (12 atoms, 200 k-points, spin-polarised, light settings): 16 s on 16 vCPUs (AMD EPYC).", "r²SCAN relaxation (6 atoms, 400 k-points, 5 steps): 19 s on 4 vCPUs (AMD EPYC).", "r²SCAN relaxation (6 atoms, 972 k-points, 4 steps): 10 s on 16 vCPUs (AMD EPYC).", "r²SCAN single point with band energies (6 atoms, 480 k-points, bands at 358 k-points): 8 s on 16 vCPUs (AMD EPYC).", "Together these used 23 vCPU-minutes."]}}